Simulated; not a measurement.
{"title": "SiH₂Cl₂(g) → SiHCl₂* + H*, at two neighbouring atoms of a step's edge (bare Si and bare Si) on otherwise H-covered Si(001)-2×1 with unrebonded SB steps", "sort": "dissociative adsorption", "process": "epitaxy on Si from the vapour, or its doping, pretreatment or contamination", "equation": "SiH₂Cl₂(g) → SiHCl₂* + H*", "surface": "H-covered Si(001)-2×1 with unrebonded SB steps: a strip of the top layer, three dimers long, that repeats every eight surface spacings. The steps cross its dimer rows, and each atom of their edges keeps a dangling bond. Each dangling bond bears H, except at the reacting site. The site is two neighbouring atoms of a step's edge (Si and Si), which are bare. What it costs to uncover a site isn't counted. In the equation, * marks a group on the surface.", "molecules": ["dichlorosilane"], "series": [{"series": "dissociative adsorption, as the face changes (reaction: SiH₂Cl₂(g) → SiHCl₂* + H*; crystal: Si; cover of the other sites: H)", "what_changes": "the face", "here": "(001)-2×1 with unrebonded SB steps, at two neighbouring atoms of a step's edge (bare Si and bare Si)"}, {"series": "dissociative adsorption, as the reaction changes (crystal: Si; face: (001)-2×1 with unrebonded SB steps; cover of the other sites: H; at two neighbouring atoms of a step's edge (bare Si and bare Si))", "what_changes": "the reaction", "here": "SiH₂Cl₂(g) → SiHCl₂* + H*"}], "method": {"slab": "The slab has 7 atomic layers, and was built at the bulk's r²SCAN+rVV10 lattice constants. Its lowest two layers are held, as is the underside's ending of H. The top's reconstruction and cover were chosen, and weren't tested against others. For this record DFT relaxed all but the 128 held atoms of the slab's 302 (Si₂₀₄H₉₈), in a periodic cell of 15.37 by 30.75 Å at 90° (4.73 nm²) that is 25 Å high.", "dft": "Plane-wave PAW DFT in our DFT code, with a cutoff of 510 eV (around which the plane waves fade out), the single k-point (0.25, 0.25), Gaussian smearing of 0.02 eV and a dipole correction. Each gas is one molecule in a box, at the same cutoff. Structures were converged on r²SCAN+rVV10's own forces, to 0.03 eV/Å unless a doubt says otherwise, by our optimiser, in which a learned potential only chooses the next point. Each energy is then a single point with a search for lower electronic states, magnetic ones included. The values in HSE06-D3(BJ), rev-vdW-DF2 and RPBE are such single points on r²SCAN+rVV10's structures, and not those methods' own minima or saddles. RPBE has no dispersion term, so can put a state that dispersion binds, as it does a large adsorbed molecule, far too high.", "search": "Paths were searched with the potential PET-MAD (PET-MAD-S 1.6, learned from r²SCAN without spin), with D3(BJ) added. From 2 choices of reacting atoms it relaxed 98 poses with the bonds half made, tried to climb from 6 of them to saddles, and drove the bonds from 10 other starts, and found 11 paths, repeats included. DFT puts this surface lowest with parallel spins on its two bare atoms, but the potential knows no spin and searched on the closed shell's structure, so a radical's route could have been missed. One of the lowest paths was then tried in DFT. Each saddle has a negative curvature in DFT, and was followed down on both sides. A lower path, or another reaction altogether, may exist. Any barrier between the gas and the path's start wasn't searched for in DFT.", "zero_point_terms": "They are harmonic, from the vibrations of 14 atoms at and around the reacting bonds, with all the others held. Each is for r²SCAN+rVV10's own states, and needn't suit a method whose value is between others."}, "known_errors": ["This sort of step missed our check against measurements. Against 3 measured activation energies of hydrides' and HCl's sticking on Si(001) and Ge(001), with zero-point terms added and the lowest of our mechanisms for each, r²SCAN+rVV10 was off by 0.33 eV on average (98% of their mean size), and too low in each. On the same structures the error was 0.26 eV (77%) in HSE06-D3(BJ), 0.21 eV (62%) in rev-vdW-DF2, 0.19 eV (57%) in RPBE. An apparent activation energy of sticking is only a rough measure of the saddle's energy from the gas.", "In 94 random steps of this kind, a second search with two to four times the tries found a path more than 0.1 eV lower, or one with no barrier, in 6, where barriers averaged 1.0 eV. Six slower ones hadn't ended, and neither search can find a mechanism that wasn't among its routes.", "On our structures, mostly of non-metals, VASP's single points repeated 133 of r²SCAN+rVV10's barriers to 0.008 eV on average (1% of their mean size), and 159 reaction energies to 0.012 eV (1%). A finer k-mesh moved such values by under 0.01 eV on average (under 1%), and by 0.17 eV at most.", "Energies are electronic ones, extrapolated to no smearing, with no zero-point, thermal or entropy terms and no spin–orbit coupling. They hold for this slab and coverage, and the slab's size wasn't varied for this case."], "doubts": ["Some of these results are doubtful; see the notes after them."], "reacting_bonds": {"site_and_mechanism": "SiHCl₂ goes to a surface Si atom and H to the other", "bonds_to_form": ["Si303–Si27", "H306–Si28"], "bonds_to_break": ["Si303–H306"]}, "outcome": "One saddle was found on the path.", "values": [{"quantity": "barrier", "definition": "The energy of the saddle less that of the adsorbed complex. The path itself starts 0.28 eV above the latter, and no barrier between those two was calculated.", "eV": {"r²SCAN+rVV10": 0.31, "HSE06-D3(BJ)": 0.3, "rev-vdW-DF2": 0.09, "RPBE": 0.34}, "agreement": "The slab's 3 methods with dispersion span 0.22 eV, or 71% of r²SCAN+rVV10's value.", "zero_point_term_to_add_eV": {"r²SCAN+rVV10": -0.06}}, {"quantity": "saddle's energy from the gas", "definition": "The energy of the saddle less that of the reactants apart. It's negative where the saddle lies below the gas's level.", "eV": {"r²SCAN+rVV10": -0.05, "HSE06-D3(BJ)": -0.22, "rev-vdW-DF2": -0.27, "RPBE": 0.59}, "agreement": "The slab's 3 methods with dispersion agree on the sign, and span 0.22 eV. RPBE, without dispersion, has the opposite sign to r²SCAN+rVV10.", "zero_point_term_to_add_eV": {"r²SCAN+rVV10": -0.04}}, {"quantity": "reverse barrier", "definition": "The energy of the saddle less that of the path's end.", "eV": {"r²SCAN+rVV10": 2.34, "HSE06-D3(BJ)": 2.4, "rev-vdW-DF2": 2.13, "RPBE": 2.08}, "agreement": "The slab's 3 methods with dispersion span 0.27 eV, or 12% of r²SCAN+rVV10's value.", "zero_point_term_to_add_eV": {"r²SCAN+rVV10": -0.07}}, {"quantity": "largest rise", "definition": "Each method's own largest rise from one state to a later one, between the reactants and the products, among the states that it calculated. In r²SCAN+rVV10 it's from the adsorbed complex to the saddle.", "eV": {"r²SCAN+rVV10": 0.31, "HSE06-D3(BJ)": 0.3, "rev-vdW-DF2": 0.09, "RPBE": 0.59}, "agreement": "The slab's 3 methods with dispersion span 0.22 eV, or 71% of r²SCAN+rVV10's value.", "zero_point_term_to_add_eV": {"r²SCAN+rVV10": -0.06}}, {"quantity": "adsorption energy", "definition": "The energy of the adsorbed complex less that of the reactants apart. It's negative where the gas binds, before it reacts. Only places near the reacting sites were searched.", "eV": {"r²SCAN+rVV10": -0.35, "HSE06-D3(BJ)": -0.52, "rev-vdW-DF2": -0.36, "RPBE": 0.25}, "agreement": "The slab's 3 methods with dispersion agree on the sign, and span 0.17 eV, or 49% of r²SCAN+rVV10's value. RPBE, without dispersion, has the opposite sign to r²SCAN+rVV10.", "zero_point_term_to_add_eV": {"r²SCAN+rVV10": 0.01}}, {"quantity": "reaction energy", "definition": "The energy of the path's end less that of the reactants apart. It's negative where the step releases energy. The product is the minimum in which this path ends, and may not be the lowest.", "eV": {"r²SCAN+rVV10": -2.39, "HSE06-D3(BJ)": -2.62, "rev-vdW-DF2": -2.4, "RPBE": -1.49}, "agreement": "The slab's 3 methods with dispersion agree on the sign, and span 0.23 eV, or 10% of r²SCAN+rVV10's value. RPBE, without dispersion, has the same sign as r²SCAN+rVV10.", "zero_point_term_to_add_eV": {"r²SCAN+rVV10": 0.03}}], "rate_constants": {"about": "log₁₀ of rates in s⁻¹ over one saddle at one site, by harmonic transition-state theory. Each takes its method's energies, and r²SCAN+rVV10's quantum vibrations of the atoms that the zero-point terms cover, with those under 50 cm⁻¹ raised to that. The spread is that of the methods with dispersion. It isn't the whole error, since tunnelling, other paths, anharmonic motion and the other atoms' entropy are left out. None is given where a barrier is too low for the theory, or from a molecule that the method binds by under 3kT. They haven't been checked against measurements, and aren't rates of growth or etching.", "tables": [{"of": "From the gas over the saddle. It's for a free site and an ideal gas at 1 Torr, and holds while adsorbed molecules mostly desorb again. None is given where they would mostly fill the site.", "rates": [{"celsius": 400, "log10_per_second": {"r²SCAN+rVV10": 1.4, "HSE06-D3(BJ)": 2.7, "rev-vdW-DF2": 3.1, "RPBE": -3.3}, "spread_in_decades": 1.7}, {"celsius": 600, "log10_per_second": {"r²SCAN+rVV10": 1.5, "HSE06-D3(BJ)": 2.5, "rev-vdW-DF2": 2.8, "RPBE": -2.2}, "spread_in_decades": 1.3}, {"celsius": 800, "log10_per_second": {"r²SCAN+rVV10": 1.6, "HSE06-D3(BJ)": 2.4, "rev-vdW-DF2": 2.6, "RPBE": -1.4}, "spread_in_decades": 1.0}, {"celsius": 1000, "log10_per_second": {"r²SCAN+rVV10": 1.7, "HSE06-D3(BJ)": 2.4, "rev-vdW-DF2": 2.5, "RPBE": -0.9}, "spread_in_decades": 0.8}]}, {"of": "From the adsorbed complex over the saddle. The molecule can desorb instead, so this doesn't rank gases by how readily they react.", "rates": [{"celsius": 400, "log10_per_second": {"r²SCAN+rVV10": 9.9, "HSE06-D3(BJ)": 10.0, "rev-vdW-DF2": 11.6, "RPBE": null}, "spread_in_decades": 1.7}, {"celsius": 600, "log10_per_second": {"r²SCAN+rVV10": 10.4, "HSE06-D3(BJ)": 10.4, "rev-vdW-DF2": 11.6, "RPBE": null}, "spread_in_decades": 1.2}, {"celsius": 800, "log10_per_second": {"r²SCAN+rVV10": 10.7, "HSE06-D3(BJ)": 10.7, "rev-vdW-DF2": 11.7, "RPBE": null}, "spread_in_decades": 1.0}, {"celsius": 1000, "log10_per_second": {"r²SCAN+rVV10": 10.9, "HSE06-D3(BJ)": 10.9, "rev-vdW-DF2": 11.7, "RPBE": null}, "spread_in_decades": 0.8}]}, {"of": "Backwards from the path's end over the saddle.", "rates": [{"celsius": 400, "log10_per_second": {"r²SCAN+rVV10": -4.0, "HSE06-D3(BJ)": -4.4, "rev-vdW-DF2": -2.4, "RPBE": -2.0}, "spread_in_decades": 2.0}, {"celsius": 600, "log10_per_second": {"r²SCAN+rVV10": 0.0, "HSE06-D3(BJ)": -0.3, "rev-vdW-DF2": 1.2, "RPBE": 1.5}, "spread_in_decades": 1.5}, {"celsius": 800, "log10_per_second": {"r²SCAN+rVV10": 2.5, "HSE06-D3(BJ)": 2.2, "rev-vdW-DF2": 3.5, "RPBE": 3.7}, "spread_in_decades": 1.3}, {"celsius": 1000, "log10_per_second": {"r²SCAN+rVV10": 4.2, "HSE06-D3(BJ)": 4.0, "rev-vdW-DF2": 5.0, "RPBE": 5.2}, "spread_in_decades": 1.0}]}]}, "notes": ["HSE06-D3(BJ)'s values are less sure, since the program warned of the saddle (dispersion reference change)."], "states": {"about": "All of these are r²SCAN+rVV10's, unless a key names another method. An atom's number is its place in the cell, and a bonded neighbour is any atom within about 1.3 times the sum of the covalent radii, which at a saddle can be a mere contact. Energies count from the surface before the step, with any arriving gas far away. An imaginary wavenumber is from DFT's curvature along a direction that the optimiser's model gave, so its size is a lower limit. Stiff vibrations are the harmonic ones above 1300 cm⁻¹, of the atoms around the reacting bonds alone. Bader's charges are left out where their basins were doubtful, and on a slab with covalent bonds between like atoms, where their signs can mislead. Löwdin's are on another scale, and are too positive by the electrons that their orbitals miss, as their mean shows. Atoms' moments are Hirshfeld's. A slab's gap and edges are those of the whole thin slab at its k-points, surface states and underside included, so they aren't the material's own. Those points omit Γ, so they can overstate even the slab's gap, and serve only to compare states. Where a molecule has no bound empty level, its LUMO is a state of its box. The dipole is the whole cell's, and is positive where its positive end is on top.", "in_order": [{"state": "the surface before the step", "is": "a minimum", "stiff_vibrations_per_cm": [2158, 2165], "bonded_neighbours_Å": {"Si27": "Si59 2.32, Si3 2.34, Si58 2.35", "Si28": "Si59 2.32, Si4 2.34, Si60 2.35"}, "loewdin_charges_e": {"Si27": 0.01, "Si28": 0.01, "mean of all atoms": 0.04}, "moments_muB": {"cell": -2.0, "Si27": -0.59, "Si28": -0.59}, "gap_eV": {"r²SCAN+rVV10": 1.11, "HSE06-D3(BJ)": 1.45}, "band_edges_from_the_vacuum_eV": {"r²SCAN+rVV10": {"highest_filled": -5.06, "lowest_empty": -3.95}, "HSE06-D3(BJ)": {"highest_filled": -5.25, "lowest_empty": -3.8}}, "dipole_e_Å": 0.43}, {"state": "the arriving gas", "is": "a molecule of SiH₂Cl₂", "lengths_Å": {"Si303–H306": 1.47}, "stiff_vibrations_per_cm": [2268, 2280], "bonded_neighbours_Å": {"Si303": "H306 1.47, H307 1.47, Cl304 2.04, Cl305 2.04", "H306": "Si303 1.47"}, "loewdin_charges_e": {"Si303": 0.97, "H306": -0.08, "mean of all atoms": 0.07}, "homo_lumo_gap_eV": {"r²SCAN+rVV10": 7.38, "HSE06-D3(BJ)": 8.03}}, {"state": "the adsorbed complex", "is": "a minimum off the path, the lowest that was found with the gas whole, which may lie at another site", "energy_eV": -0.35, "lengths_Å": {"Si303–H306": 1.47, "Si303–H292": 2.82, "Si303–Si28": 3.87}, "stiff_vibrations_per_cm": [2165, 2172, 2247, 2272], "bonded_neighbours_Å": {"Si28": "Si59 2.32, Si4 2.34, Si60 2.35", "H292": "Si24 1.49", "Si303": "H307 1.47, H306 1.47, Cl305 2.05, Cl304 2.05", "H306": "Si303 1.47"}, "loewdin_charges_e": {"Si28": 0.01, "H292": -0.07, "Si303": 0.92, "H306": -0.1, "mean of all atoms": 0.04}, "moments_muB": {"cell": -2.0, "Si27": -0.58, "Si28": -0.55}, "gap_eV": {"r²SCAN+rVV10": 1.08, "HSE06-D3(BJ)": 1.42}, "dipole_e_Å": 0.35}, {"state": "the path's start", "is": "a minimum", "energy_eV": -0.07, "lengths_Å": {"Si303–Si27": 3.82, "H306–Si28": 1.98, "Si303–H306": 1.54}}, {"state": "the saddle", "is": "a saddle", "energy_eV": -0.05, "lengths_Å": {"Si303–Si27": 3.35, "H306–Si28": 1.82, "Si303–H306": 1.58}, "angles_deg": {"H306–Si303–Si27": 59, "Si303–H306–Si28": 158}, "imaginary_wavenumber_per_cm": 47, "stiff_vibrations_per_cm": [1599, 2159, 2167, 2285], "bonded_neighbours_Å": {"Si27": "Si59 2.33, Si3 2.37, Si58 2.40", "Si28": "H306 1.82, Si59 2.31, Si4 2.34, Si60 2.36", "Si303": "H307 1.47, H306 1.58, Cl305 2.04, Cl304 2.07", "H306": "Si303 1.58, Si28 1.82"}, "loewdin_charges_e": {"Si27": -0.19, "Si28": 0.19, "Si303": 0.9, "H306": -0.11, "mean of all atoms": 0.04}, "gap_eV": {"r²SCAN+rVV10": 0.95, "HSE06-D3(BJ)": 1.27}, "dipole_e_Å": 0.29}, {"state": "the path's end", "is": "a minimum", "energy_eV": -2.39, "lengths_Å": {"Si303–Si27": 2.34, "H306–Si28": 1.5, "Si303–H306": 3.46}, "stiff_vibrations_per_cm": [2138, 2169, 2178, 2252], "bonded_neighbours_Å": {"Si27": "Si303 2.34, Si59 2.35, Si3 2.35, Si58 2.38", "Si28": "H306 1.50, Si59 2.34, Si4 2.36, Si60 2.37", "Si303": "H307 1.47, Cl305 2.06, Cl304 2.07, Si27 2.34", "H306": "Si28 1.50"}, "loewdin_charges_e": {"Si27": -0.04, "Si28": 0.13, "Si303": 0.79, "H306": -0.05, "mean of all atoms": 0.04}, "gap_eV": {"r²SCAN+rVV10": 1.97, "HSE06-D3(BJ)": 2.43}, "dipole_e_Å": 0.25}]}, "structures": {"about": "Positions in Å of the reacting groups and the atoms that hold them, with the vacuum along +z. The slab is periodic in its plane, so two bonded atoms may be printed a cell apart. The minima and saddles are r²SCAN+rVV10's.", "the path's start": "Si3 8.35 15.31 14.94; Si4 10.76 15.47 14.96; Si27 7.77 13.22 13.97; Si28 11.40 13.75 13.52; Si58 5.86 13.48 12.56; Si59 9.45 13.38 12.35; Si60 13.49 13.44 12.49; Si303 10.56 11.76 16.14; Cl304 12.53 11.54 16.66; Cl305 9.68 13.02 17.47; H306 10.65 12.38 14.74; H307 9.87 10.47 16.14", "the saddle": "Si3 8.36 15.35 14.94; Si4 10.77 15.47 14.97; Si27 7.84 13.27 13.93; Si28 11.40 13.71 13.57; Si58 5.86 13.45 12.58; Si59 9.49 13.42 12.30; Si60 13.49 13.44 12.51; Si303 10.06 11.83 15.98; Cl304 11.96 11.55 16.73; Cl305 9.11 12.93 17.42; H306 10.53 12.52 14.64; H307 9.45 10.50 15.81", "the path's end": "Si3 8.41 15.51 14.98; Si4 10.82 15.43 15.00; Si27 7.78 13.57 13.81; Si28 11.47 13.51 13.79; Si58 5.77 13.46 12.54; Si59 9.62 13.40 12.36; Si60 13.45 13.49 12.50; Si303 8.12 12.03 15.54; Cl304 9.17 12.90 17.10; Cl305 6.31 11.41 16.29; H306 11.46 12.29 14.67; H307 8.94 10.86 15.20"}, "notes_on_the_results": {"doubts": ["The total spin changes between the reactants apart and the path's start. The crossing between the spin states wasn't calculated, and may lie higher or slow the step."]}, "run_times": ["relaxations with the learned potential PET-MAD and D3(BJ) (302 atoms): 51 s on 8 vCPUs (AMD EPYC).", "r²SCAN+rVV10 relaxation in our DFT code, with the learned potential PET-MAD choosing the steps, 2 runs (302 atoms): 612 to 679 s each on 16 vCPUs (AMD EPYC).", "a run of our DFT code that needed more memory, 5 runs (302 atoms): 257 to 816 s each on 16 vCPUs (AMD EPYC, Intel Xeon).", "r²SCAN+rVV10 single point in our DFT code, with a search for lower electronic states, 7 runs (302 to 307 atoms): 342 to 704 s each on 32 vCPUs (AMD EPYC, Intel Xeon).", "r²SCAN+rVV10 single point in our DFT code, with a search for lower electronic states (302 atoms): 1,069 s on 16 vCPUs (AMD EPYC).", "search for the step's paths with the learned potential PET-MAD and D3(BJ) (307 atoms): 1,886 s on 16 vCPUs (Intel Xeon).", "r²SCAN+rVV10 relaxation in our DFT code, with the learned potential PET-MAD choosing the steps, 3 runs (302 to 307 atoms): 663 to 914 s each on 32 vCPUs (AMD EPYC, Intel Xeon).", "r²SCAN+rVV10 relaxation of a molecule in our DFT code, with the learned potential PET-MAD choosing the steps (5 atoms): 17 s on 8 vCPUs (AMD EPYC).", "r²SCAN+rVV10 single point of a molecule in our DFT code, with a search for lower electronic states (5 atoms): 21 s on 8 vCPUs (AMD EPYC).", "r²SCAN+rVV10 search for saddles and their ends in our DFT code, with the learned potential PET-MAD choosing the steps (307 atoms): 1,676 s on 32 vCPUs (AMD EPYC).", "rev-vdW-DF2 single point of a molecule in our DFT code, with a search for lower electronic states (5 atoms): 11 s on 8 vCPUs (AMD EPYC).", "RPBE single point of a molecule in our DFT code, with a search for lower electronic states (5 atoms): 7 s on 8 vCPUs (AMD EPYC).", "HSE06-D3(BJ) single point of a molecule in our DFT code, with a search for lower electronic states (5 atoms): 16 s on 8 vCPUs (AMD EPYC).", "rev-vdW-DF2 single point in our DFT code, with a search for lower electronic states (302 atoms): 524 s on 32 vCPUs (AMD EPYC).", "RPBE single point in our DFT code, with a search for lower electronic states (302 atoms): 738 s on 16 vCPUs (AMD EPYC).", "HSE06-D3(BJ) single point in our DFT code, with a search for lower electronic states (302 atoms): 44 s on one H200.", "rev-vdW-DF2 single points on 3 structures in our DFT code, with a search for lower electronic states (307 atoms): 1,284 s on 32 vCPUs (Intel Xeon).", "RPBE single points on 3 structures in our DFT code, with a search for lower electronic states (307 atoms): 921 s on 32 vCPUs (AMD EPYC).", "HSE06-D3(BJ) single points on 3 structures in our DFT code, with a search for lower electronic states (307 atoms): 143 s on one H200.", "r²SCAN+rVV10 force constants by finite differences in our DFT code, 2 runs (302 to 307 atoms): 2,759 to 3,993 s each on 32 vCPUs (AMD EPYC).", "r²SCAN+rVV10 force constants by finite differences in our DFT code, 2 runs (307 atoms): 3,823 to 4,234 s each on 16 vCPUs (AMD EPYC).", "r²SCAN+rVV10 force constants by finite differences in our DFT code (5 atoms): 58 s on 8 vCPUs (AMD EPYC)."]}